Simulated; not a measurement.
{"formula": "FeNi8", "space_group": "I4/mmm", "property": "phonon spectrum", "method": {"name": "harmonic phonons by finite displacements in r²SCAN", "program": "The DFT code for the forces and phonopy 4.13 for the interpolation, with our own scripts for the force constants and sums", "known_error": "In our tests on crystals that r²SCAN makes magnetic metals, the highest optical frequency at Γ, without any longitudinal shift, was typically 4% from the measured one and at worst 19% (12 crystals), but it gave a stable ferromagnet (hcp Co) a large imaginary mode in two programs."}, "notes": ["The force constants are from frozen waves at 8 distinct wavevectors, on a superlattice that is at least 14 Å across.", "The k-mesh stands for a supercell 44 Å across, and not the 48 or more that we aim at in a metal, to keep within our limits on one calculation's memory and time.", "The electrons are smeared by 0.15 eV, which weakens any anomaly that comes from the Fermi surface.", "The sums over the modes are given whether or not the crystal survives to each temperature, and leave out anharmonicity, thermal expansion, the electrons' part and the spins' part.", "The k-points can move a metal's low modes far: in our tests a denser mesh raised one by half in one metal, and made a large imaginary one real in another.", "An instability that the Fermi surface causes between the calculated wavevectors could be missed, as could a weak one to a uniform strain.", "The Debye temperature is that of a Debye spectrum with the same mean frequency, and can lie far from the usual one, which rests on the sound waves.", "The dispersion's lines are in the reciprocal axes of the conventional cell, and run from Γ up to the wave that doubles the primitive cell. A point with * is interpolated, which is least sure for the lowest branches, and can make a real mode imaginary.", "Wavevectors q are in the reciprocal axes of the conventional cell. After ≡ comes the shortest equivalent one.", "The remaining notes are on the crystal's structure and ground state.", "r²SCAN can give a metal moments that are too large, or that the real one lacks, and can choose the wrong order."], "structure": {"cell": {"a": 7.401, "c": 3.489}, "sites": [["Fe", "2a", 0, 0, 0], ["Ni", "8h", 0.3339, 0.3339, 0], ["Ni", "8i", 0.3333, 0, 0]], "relaxed_in": "r²SCAN", "starting_structure": "a calculated one from the Alexandria database"}, "values": {"has_imaginary_modes": false, "highest_frequency_cm-1": 303, "optical_frequencies_at_gamma_cm-1": [187, 190, 191, 191, 191, 193, 193, 194, 194, 197, 198, 199, 246, 253, 253, 259, 259, 264, 265, 267, 270, 276, 284, 284], "frequencies_at_zone_boundary_cm-1": {"q = (0, 0, 1) ≡ (1, 0, 0)": [116, 118, 119, 119, 164, 164, 165, 171, 220, 220, 223, 225, 225, 228, 231, 234, 238, 238, 240, 240, 250, 250, 260, 282, 282, 284, 299], "q = (1/2, 1/2, 0)": [118, 118, 119, 119, 171, 174, 192, 194, 195, 199, 214, 219, 220, 224, 225, 225, 226, 232, 242, 248, 271, 272, 273, 276, 280, 282, 298], "q = (1/2, 0, 1/2)": [155, 155, 158, 158, 158, 160, 161, 162, 166, 174, 197, 199, 201, 202, 210, 212, 231, 244, 252, 255, 274, 276, 276, 281, 285, 289, 303]}, "dispersion_cm-1": {"(ζ, 0, 0)": {"ζ = 0": [0, 0, 0, 187, 190, 191, 191, 191, 193, 193, 194, 194, 197, 198, 199, 246, 253, 253, 259, 259, 264, 265, 267, 270, 276, 284, 284], "ζ = 1/2*": [63, 92, 138, 159, 161, 162, 171, 175, 212, 213, 216, 217, 219, 221, 222, 225, 241, 242, 245, 254, 256, 257, 268, 273, 288, 288, 293], "ζ = 1": [116, 118, 119, 119, 164, 164, 165, 171, 220, 220, 223, 225, 225, 228, 231, 234, 238, 238, 240, 240, 250, 250, 260, 282, 282, 284, 299]}, "(ζ, ζ, 0)": {"ζ = 0": [0, 0, 0, 187, 190, 191, 191, 191, 193, 193, 194, 194, 197, 198, 199, 246, 253, 253, 259, 259, 264, 265, 267, 270, 276, 284, 284], "ζ = 1/4*": [65, 65, 92, 161, 161, 186, 190, 196, 197, 202, 203, 209, 213, 214, 217, 234, 235, 244, 250, 252, 268, 269, 271, 271, 276, 282, 295], "ζ = 1/2": [118, 118, 119, 119, 171, 174, 192, 194, 195, 199, 214, 219, 220, 224, 225, 225, 226, 232, 242, 248, 271, 272, 273, 276, 280, 282, 298]}, "(0, 0, ζ)": {"ζ = 0": [0, 0, 0, 187, 190, 191, 191, 191, 193, 193, 194, 194, 197, 198, 199, 246, 253, 253, 259, 259, 264, 265, 267, 270, 276, 284, 284], "ζ = 1/2*": [154, 154, 155, 156, 158, 159, 159, 159, 163, 163, 184, 189, 191, 191, 227, 237, 243, 243, 243, 263, 268, 269, 269, 290, 290, 291, 294], "ζ = 1": [116, 118, 119, 119, 164, 164, 165, 171, 220, 220, 223, 225, 225, 228, 231, 234, 238, 238, 240, 240, 250, 250, 260, 282, 282, 284, 299]}}, "density_of_states": {"bin_width_cm-1": 20, "percent_of_modes": [0, 0, 0, 1, 1, 2, 4, 7, 11, 13, 15, 11, 8, 14, 13, 0]}, "mean_frequency_cm-1": 214, "mean_frequency_by_element_cm-1": {"Fe": 220, "Ni": 213}, "debye_temperature_of_the_mean_frequency_K": 411, "widest_gap_cm-1": 0, "zero_point_energy_meV_per_atom": 39.8, "vibrational_free_energy_meV_per_atom": {"50 K": 40, "100 K": 38, "200 K": 26, "298 K": 3, "600 K": -108, "1000 K": -313}, "vibrational_entropy_J_per_K_mol_atoms": {"50 K": 0.9, "100 K": 6.0, "200 K": 17.6, "298 K": 26.2, "600 K": 42.8, "1000 K": 55.4}, "isochoric_heat_capacity_J_per_K_mol_atoms": {"50 K": 3.1, "100 K": 12.2, "200 K": 20.4, "298 K": 22.7, "600 K": 24.4, "1000 K": 24.7}, "isochoric_specific_heat_at_298_K_J_per_g_K": 0.389, "mean_on_site_force_constant_N_per_m": {"Fe": 170, "Ni": 167}, "rms_displacement_along_one_axis_at_298_K_Å": {"Fe": 0.063, "Ni": 0.063}, "rms_displacement_along_one_axis_at_0_K_Å": {"Fe": 0.039, "Ni": 0.038}, "rms_displacement_by_axis_at_298_K_Å": {"Fe": {"c": 0.063, "perpendicular to c": 0.064}, "Ni": {"c": 0.063, "perpendicular to c": 0.063}}}, "ground_state": {"method": "r²SCAN", "program": "dft", "energy_above_hull_meV_per_atom": 0, "magnetic_order": "ferromagnetic"}, "notes_on_the_results": {"notes": ["The zone's boundary is listed only where a wave doubles the cell. The softest mode there has 100% of its kinetic energy on Ni, and moves the atoms mostly perpendicular to c. Ni moves furthest.", "The spectrum has no gap wider than 6 cm⁻¹.", "The forces are those of its calculated ferromagnetic order at 0 K."]}, "run_times": {"this_property": ["r²SCAN single point (9 atoms, 648 k-points, spin-polarised): 27 s on 4 vCPUs (AMD EPYC).", "r²SCAN single point, 44 runs (spin-polarised): from 41 s (9 atoms, 648 k-points) to 17 min (54 atoms, 108 k-points) on 16 vCPUs, summing to 4.2 h.", "phonopy, phonon spectrum and thermal properties from given force constants (9 atoms): 1 s on 4 vCPUs (Intel Xeon).", "phonopy, phonon density of states from given force constants (9 atoms): 1 s on 4 vCPUs (Intel Xeon).", "phonopy, phonon dispersion from given force constants (9 atoms): 1 s on 4 vCPUs (Intel Xeon).", "Together these used 68 vCPU-hours."]}}